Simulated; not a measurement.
{"formula": "MnPd2Ag", "space_group": "P4/mmm", "property": "altermagnetism and spin splitting", "method": {"name": "r²SCAN", "program": "dft", "known_error": "Its classing of a given order agreed with a second analysis for all 137 antiferromagnets in our tests, so it is as sure as the calculated order and structure."}, "notes": ["In the calculated order, spins are opposed in all of the Mn–Mn pairs at 2.92 Å and in none at 4.12 Å. The real crystal's pattern can be another.", "The remaining notes are on the crystal's structure and ground state.", "r²SCAN can give a metal moments that are too large, or that the real one lacks, and can choose the wrong order."], "structure": {"cell": {"a": 2.916, "c": 7.256}, "sites": [["Mn", "1a", 0, 0, 0], ["Pd", "2h", 0.5, 0.5, 0.2316], ["Ag", "1b", 0, 0, 0.5]], "relaxed_in": "r²SCAN", "starting_structure": "a calculated one from the Alexandria database"}, "values": {"is_altermagnet": false, "largest_spin_moment_within_a_sphere_μB": 4.1}, "ground_state": {"method": "r²SCAN", "program": "dft", "energy_above_hull_meV_per_atom": 7, "magnetic_order": "antiferromagnetic"}, "notes_on_the_results": {"notes": ["It isn't an altermagnet, since a translation takes one spin's atoms to the other's, which makes the two spins' bands the same at every k-point. None of the orders that were searched is one."]}}